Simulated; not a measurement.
{"formula": "ZrNbSi", "space_group": "I4/mmm", "property": "plasma frequency and Fermi velocity", "method": {"name": "r²SCAN", "program": "The DFT code and BoltzTraP2 26.3.1", "known_error": "In our tests on 28 metals, its plasma frequencies missed the measured ones by 13% in the median and were mostly too high, most of all in the magnets Fe and FeSn, at 1.7 and 2.6 times the measured."}, "notes": ["BoltzTraP2 interpolated the bands from 1183 irreducible k-points. The sums over the Fermi surface are at 300 K, without spin–orbit coupling. The plasma frequency is Drude's, unscreened. All electrons are taken to have one mean free path λ, which isn't calculated. Correlations that make electrons heavier are left out."], "caution": "The crystal's structure or ground state is in some doubt; see the notes after the results.", "structure": {"cell": {"a": 3.831, "c": 14.814}, "sites": [["Zr", "4e", 0, 0, 0.1778], ["Nb", "4c", 0, 0.5, 0], ["Si", "4e", 0, 0, 0.3665]], "relaxed_in": "r²SCAN", "starting_structure": "a calculated one from the Alexandria database"}, "values": {"plasma_frequency_eV": 4.49, "rms_fermi_velocity_1e5_m_per_s": 5.58, "resistivity_times_mean_free_path_1e-16_ohm_m2": 14.4, "lowest_plasma_frequency_eV": 3.51, "highest_plasma_frequency_eV": 4.91, "resistivity_times_mean_free_path_along_best_axis_1e-16_ohm_m2": 12.5, "resistivity_times_mean_free_path_along_worst_axis_1e-16_ohm_m2": 20.5}, "ground_state": {"method": "r²SCAN", "program": "dft", "energy_above_hull_meV_per_atom": 6, "magnetic_order": "none"}, "notes_on_the_results": {"notes": ["The plasma frequency is 4.91 eV in the ab plane and 3.51 along c, with a root mean square of 4.49. On their own k-mesh, these sums have 0.45 states per eV and atom at the Fermi level.", "The resistivity times λ is 12.5 × 10⁻¹⁶ Ω m² in the ab plane and 20.5 along c, with a harmonic mean of 14.4.", "The remaining notes are on the crystal's structure and ground state.", "The crystal lies 6 meV per atom above another structure of this formula, one from OQMD in space group Pnma."]}, "run_times": {"this_property": ["r²SCAN single point with band energies, 5 runs (6 atoms, 400 k-points): from 16 s (bands at 87 k-points) to 21 s (bands at 320 k-points) on 4 vCPUs (Intel Xeon), summing to 97 s.", "r²SCAN single point with band energies, 2 runs (6 atoms, 400 k-points): 9 s (bands at 525 k-points) and 16 s (bands at 1,183 k-points) on 16 vCPUs (Intel Xeon).", "BoltzTraP2, band interpolation and Boltzmann transport, 4 runs (6 atoms, 4 bands): from 5 s (180 irreducible k-points) to 12 s (1,183 irreducible k-points) on 4 vCPUs (AMD EPYC), summing to 29 s.", "Together these used 15 vCPU-minutes."]}}